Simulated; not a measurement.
{"material": "amorphous SiO₂/largely crystalline HfO₂ with an oxide layer of 50% Dy and 50% Ta", "family": "dipole layers between amorphous silica and largely crystalline hafnia", "design": {"dopant": "Ta", "codopant": "Dy", "share": 50}, "added_cations_1e14_per_cm2": {"Dy": 3.63, "Ta": 3.63}, "method": "Learned potentials made this structure. NEP89 quenched the two films, and PET-MAD relaxed them, and then, with every mass set to 25 u, melted the middle of the stack at 5000 K, held it at 3200 K for 4.5 ps, cooled it to 1400 K in 9 ps and then to 100 K, and relaxed it. r²SCAN in our DFT code at 500 eV (PAW, Γ point, dipole correction) then relaxed it for up to 12 steps, towards 0.12 eV/Å. Atoms tagged 0 stayed where the potentials put them, and those tagged 2 moved as one body. The undoped stacks' and crystalline oxides' values were calculated beforehand in our DFT code, with the same PAW files. A threshold shift is the vacuum step of a blank, which is the same stack with a layer of HfO₂, less this stack's. The learned potential is poor for open 4f shells, so it melted Y in place of Dy, and only the DFT relaxation tells the two apart. There Dy is trivalent, with its 4f electrons held in the core, so their levels are left out of the gap.", "check_against_measurements": "This method missed its check: for six elements, differences between mean shifts were 0.32 V off, where 0.25 was allowed and predicting no change gives 0.44. That supports a large change's direction, and not its size. The other quantities are unchecked. Measured with Dy alone, in other stacks: about −0.25 V from a 1 nm cap, of which an unknown share reached the interface (Van Elshocht et al., Journal of Vacuum Science and Technology B 27, 209, 2009).", "limits": "There is no silicon channel, gate metal or fixed charge, and the layer was put at the interface by hand. The potentials have no explicit long-range electrostatics. PET-MAD's energies favour large dipoles more than r²SCAN's do, so it probably exaggerates differences between layers. The slab's free faces can set its gap. The melt's height is fixed by an assumed volume for each oxide, which the added thickness mostly repeats.", "note": "This is one small glass. Its step scatters from glass to glass by 0.6 to 1.2 V, depending on the layer, so only the mean of many is a prediction. A state's shares are as our DFT code divides it among the atoms, and another division would give other shares.", "caution": "Some of these results are doubtful; see the notes after them.", "zero_of_the_shifts": "The blank only adds HfO₂ to HfO₂, which should shift nothing, yet its vacuum step lies 0.26 ± 0.05 V from that of the stack with no layer, for an unknown cause. So the zero of these shifts is unsure by about that much, and those from the blank were mostly more negative than the measured ones. This layer's mean shift is negative from the blank and positive from the stack with no layer, so the calculation doesn't show which way it moves a threshold.", "threshold_shift_of_all_cells_V": {"mean": -0.116, "standard_error": 0.074, "cells": 128, "mean_from_the_stack_with_no_layer": 0.149}, "r2SCAN": {"vacuum_step_hafnia_less_silica_eV": -1.516, "slab_gap_eV": 4.213, "highest_filled_state_shares": {"O": 0.94, "Si": 0.03, "Hf": 0.01, "Dy": 0.01, "Ta": 0.01}, "lowest_empty_state_shares": {"O": 0.38, "Si": 0.0, "Hf": 0.53, "Dy": 0.0, "Ta": 0.08}, "threshold_shift_V": -0.313, "largest_force_left_eV_per_angstrom": 0.117, "dopants": {"Dy": {"effective_coordination_number": 6.19, "oxygen_bond_angstrom": 2.326, "share_of_its_oxygens_on_Si": 0.26, "share_of_its_oxygens_on_Hf": 0.52}, "Ta": {"effective_coordination_number": 4.75, "oxygen_bond_angstrom": 1.922, "share_of_its_oxygens_on_Si": 0.25, "share_of_its_oxygens_on_Hf": 0.5}}, "Si_O_Si_bridges": 44, "oxygens_on_one_Si": 8, "O_O_bonds": 0}, "structure_from_the_learned_potentials": {"cell_angstrom": [10.5, 10.5, 29.0], "elements": "O O Si O O Si O O O O Si Si O Si O O Si Si Si O Si O O O Si Si O O O O Si Si O O O O Si O O O O O Si O Si Si O Si O O O O Si O O O O O O O O Si O Si Si Si O O Si O O O O O Hf O O O O O O Hf Hf Hf Hf O Hf Hf O O O O O O O Hf O Hf O O O O O O Hf O Hf Hf O O Hf O Hf O O O O O Hf Hf Hf O O Hf O O O Hf O O O Hf Hf O O Hf O O O O Hf Hf O O O O O O O Dy O O O O Ta O O Ta Dy Dy Dy O Ta Ta O O O O", "tags": "100111001101111001110010100101000110100000010100001100010110011111110101211221212111122111112222212112211222112221221111111122221112212212112222111111111111111111111111", "positions_angstrom": [[1.057, 6.09, 11.302], [4.109, 6.675, 7.242], [1.584, 4.051, 7.766], [8.9, 10.067, 11.969], [6.805, 5.965, 10.898], [1.444, 4.532, 10.926], [2.352, 7.379, 5.489], [8.678, 5.124, 7.383], [4.063, 1.791, 10.038], [8.754, 3.579, 9.499], [1.629, 8.667, 6.21], [7.94, 6.29, 12.005], [1.537, 8.446, 12.754], [1.486, 9.006, 9.367], [5.824, 8.626, 12.305], [1.655, 8.47, 7.836], [7.398, 9.168, 8.299], [2.524, 9.542, 13.52], [9.059, 8.99, 10.781], [4.456, 2.508, 12.552], [3.836, 0.393, 6.067], [2.869, 3.189, 7.298], [3.377, 6.673, 12.474], [0.127, 3.354, 7.601], [3.828, 5.063, 12.325], [7.943, 5.652, 6.019], [7.91, 9.407, 5.199], [2.384, 8.029, 10.301], [6.96, 10.434, 7.378], [2.141, 10.498, 9.413], [5.672, 6.67, 7.662], [6.789, 10.482, 5.758], [5.194, 10.15, 5.517], [10.474, 9.056, 9.967], [3.652, 10.026, 12.436], [5.534, 3.272, 6.424], [2.049, 7.312, 11.711], [0.074, 8.82, 5.722], [6.182, 8.06, 8.358], [6.534, 6.389, 6.331], [7.602, 4.289, 5.146], [2.514, 9.981, 5.815], [3.943, 3.288, 6.068], [4.625, 9.787, 9.994], [9.007, 8.393, 5.924], [5.033, 9.784, 11.591], [3.984, 0.674, 7.673], [2.973, 6.073, 6.236], [8.116, 2.613, 7.049], [3.692, 1.853, 5.314], [0.281, 3.45, 11.134], [1.833, 4.394, 9.357], [9.042, 3.619, 7.897], [3.614, 4.779, 5.414], [7.008, 1.477, 5.113], [4.383, 5.085, 10.792], [8.846, 6.849, 5.372], [2.485, 4.184, 12.124], [8.876, 4.962, 11.913], [8.65, 8.45, 7.523], [5.913, 5.393, 8.63], [3.702, 0.419, 9.248], [8.581, 2.411, 11.919], [9.198, 3.642, 11.068], [5.171, 2.154, 11.159], [5.854, 4.914, 10.175], [7.307, 6.43, 13.459], [6.15, 3.315, 10.529], [7.038, 2.917, 5.883], [7.882, 9.507, 9.77], [1.665, 5.462, 6.988], [6.018, 0.73, 11.56], [0.467, 6.145, 23.88], [9.27, 5.977, 20.244], [2.584, 4.389, 19.801], [8.108, 7.886, 21.872], [5.387, 0.891, 22.067], [4.812, 4.834, 13.577], [8.152, 2.634, 23.826], [3.509, 9.666, 20.126], [0.462, 2.645, 23.886], [2.753, 1.031, 19.662], [2.715, 7.833, 19.793], [2.157, 4.512, 16.537], [5.315, 6.218, 18.334], [0.46, 9.647, 23.887], [6.86, 4.385, 23.453], [7.677, 8.082, 19.844], [1.483, 2.65, 19.954], [3.649, 4.497, 17.966], [8.647, 6.458, 15.988], [6.722, 6.2, 19.877], [8.108, 4.383, 21.868], [8.152, 9.631, 23.832], [5.387, 4.39, 22.063], [1.61, 7.896, 23.458], [0.137, 0.893, 22.069], [10.492, 2.596, 18.496], [2.858, 7.902, 21.871], [1.054, 4.506, 18.391], [8.695, 0.697, 14.466], [8.108, 0.882, 21.874], [5.387, 7.894, 22.065], [9.232, 2.705, 20.219], [5.312, 2.61, 18.281], [0.135, 7.895, 22.071], [4.272, 2.641, 22.352], [6.858, 7.886, 23.456], [9.01, 7.721, 18.269], [6.346, 4.452, 18.181], [1.608, 0.895, 23.461], [8.157, 6.13, 23.826], [9.523, 2.64, 22.355], [6.67, 2.645, 19.898], [5.711, 2.639, 23.88], [2.903, 9.647, 23.831], [4.056, 6.185, 20.087], [0.899, 2.784, 16.619], [7.835, 4.373, 19.755], [10.144, 9.66, 18.067], [0.047, 6.322, 18.723], [6.697, 9.75, 20.092], [0.929, 8.222, 18.99], [7.756, 0.892, 19.697], [2.858, 4.393, 21.867], [2.908, 6.146, 23.822], [2.905, 2.648, 23.829], [9.525, 6.139, 22.354], [1.214, 9.204, 16.572], [8.811, 7.529, 11.398], [6.411, 7.961, 18.135], [9.521, 9.642, 22.358], [6.856, 0.886, 23.458], [9.268, 9.663, 20.054], [5.714, 6.139, 23.877], [4.275, 6.142, 22.349], [3.527, 7.58, 17.835], [0.137, 4.39, 22.069], [1.533, 6.134, 20.14], [8.968, 4.217, 18.028], [1.612, 4.393, 23.456], [4.27, 9.643, 22.356], [5.71, 9.638, 23.884], [2.858, 0.9, 21.874], [3.046, 6.055, 15.496], [6.537, 1.766, 13.924], [1.0, 6.412, 16.791], [3.098, 3.174, 15.305], [8.54, 9.542, 16.7], [7.509, 4.645, 16.218], [1.147, 0.623, 18.443], [4.044, 2.712, 20.123], [1.771, 0.256, 14.18], [3.245, 8.603, 14.744], [7.95, 0.956, 12.854], [3.662, 1.431, 17.915], [6.481, 8.786, 15.299], [2.389, 7.691, 16.285], [6.863, 0.449, 15.831], [5.362, 7.209, 14.008], [2.232, 1.033, 16.102], [6.495, 1.058, 17.937], [4.754, 2.604, 14.488], [7.591, 7.859, 16.557], [4.437, 0.924, 15.186], [5.874, 3.058, 16.06], [6.039, 6.28, 16.306], [9.171, 1.049, 18.177]]}, "structure_after_r2SCAN": {"cell_angstrom": [10.5, 10.5, 29.0], "elements": "O O Si O O Si O O O O Si Si O Si O O Si Si Si O Si O O O Si Si O O O O Si Si O O O O Si O O O O O Si O Si Si O Si O O O O Si O O O O O O O O Si O Si Si Si O O Si O O O O O Hf O O O O O O Hf Hf Hf Hf O Hf Hf O O O O O O O Hf O Hf O O O O O O Hf O Hf Hf O O Hf O Hf O O O O O Hf Hf Hf O O Hf O O O Hf O O O Hf Hf O O Hf O O O O Hf Hf O O O O O O O Dy O O O O Ta O O Ta Dy Dy Dy O Ta Ta O O O O", "tags": "100111001101111001110010100101000110100000010100001100010110011111110101211221212111122111112222212112211222112221221111111122221112212212112222111111111111111111111111", "positions_angstrom": [[1.055, 6.223, 11.314], [4.109, 6.675, 7.242], [1.584, 4.051, 7.766], [8.908, 9.916, 12.057], [6.734, 5.975, 10.966], [1.443, 4.659, 10.923], [2.352, 7.379, 5.489], [8.678, 5.124, 7.383], [4.034, 1.824, 9.986], [8.775, 3.668, 9.481], [1.629, 8.667, 6.21], [7.91, 6.232, 12.03], [1.602, 8.674, 12.682], [1.475, 9.031, 9.348], [5.806, 8.679, 12.171], [1.655, 8.47, 7.836], [7.398, 9.168, 8.299], [2.59, 9.889, 13.292], [9.055, 8.915, 10.802], [4.5, 2.692, 12.407], [3.836, 0.393, 6.067], [2.869, 3.189, 7.298], [3.395, 6.817, 12.412], [0.127, 3.354, 7.601], [3.84, 5.216, 12.226], [7.943, 5.652, 6.019], [7.91, 9.407, 5.199], [2.43, 8.09, 10.256], [6.96, 10.434, 7.378], [2.105, 10.533, 9.398], [5.672, 6.67, 7.662], [6.789, 10.482, 5.758], [5.194, 10.15, 5.517], [10.476, 9.01, 9.992], [3.695, 10.247, 12.168], [5.534, 3.272, 6.424], [2.059, 7.462, 11.689], [0.074, 8.82, 5.722], [6.182, 8.06, 8.358], [6.534, 6.389, 6.331], [7.602, 4.289, 5.146], [2.514, 9.981, 5.815], [3.943, 3.288, 6.068], [4.667, 9.806, 9.843], [9.007, 8.393, 5.924], [5.09, 9.863, 11.422], [3.984, 0.674, 7.673], [2.973, 6.073, 6.236], [8.116, 2.613, 7.049], [3.692, 1.853, 5.314], [0.297, 3.574, 11.183], [1.809, 4.453, 9.355], [9.042, 3.619, 7.897], [3.614, 4.779, 5.414], [7.008, 1.477, 5.113], [4.338, 5.158, 10.69], [8.846, 6.849, 5.372], [2.49, 4.34, 12.128], [8.755, 4.84, 11.977], [8.65, 8.45, 7.523], [5.913, 5.393, 8.63], [3.672, 0.441, 9.222], [8.658, 2.239, 11.598], [9.217, 3.629, 11.032], [5.188, 2.194, 11.051], [5.833, 4.941, 10.157], [7.325, 6.381, 13.523], [6.158, 3.354, 10.429], [7.038, 2.917, 5.883], [7.897, 9.468, 9.784], [1.665, 5.462, 6.988], [6.043, 0.788, 11.411], [0.676, 6.828, 23.558], [9.463, 6.7, 19.939], [2.824, 5.038, 19.487], [8.316, 8.569, 21.549], [5.596, 1.574, 21.744], [4.909, 5.041, 13.416], [8.36, 3.317, 23.503], [3.676, 10.316, 19.795], [0.671, 3.328, 23.563], [2.954, 1.688, 19.343], [2.882, 8.471, 19.482], [2.432, 5.051, 16.223], [5.533, 6.834, 18.046], [0.669, 10.33, 23.564], [7.068, 5.068, 23.13], [7.91, 8.703, 19.516], [1.696, 3.302, 19.647], [3.95, 5.109, 17.668], [8.841, 7.145, 15.647], [6.912, 6.835, 19.577], [8.316, 5.066, 21.545], [8.36, 10.314, 23.509], [5.595, 5.073, 21.74], [1.818, 8.579, 23.135], [0.346, 1.576, 21.747], [10.721, 3.252, 18.18], [3.066, 8.585, 21.548], [1.367, 5.115, 18.041], [8.922, 1.168, 14.295], [8.316, 1.565, 21.551], [5.595, 8.576, 21.742], [9.45, 3.392, 19.893], [5.52, 3.301, 18.017], [0.344, 8.578, 21.748], [4.48, 3.324, 22.03], [7.067, 8.569, 23.133], [9.223, 8.336, 17.933], [6.624, 5.105, 17.792], [1.816, 1.578, 23.138], [8.365, 6.813, 23.504], [9.731, 3.323, 22.032], [6.894, 3.348, 19.599], [5.919, 3.322, 23.558], [3.112, 10.33, 23.508], [4.253, 6.837, 19.778], [1.081, 3.374, 16.301], [8.072, 5.051, 19.418], [10.342, 10.297, 17.788], [0.211, 6.867, 18.367], [6.953, 10.38, 19.79], [1.128, 8.816, 18.62], [7.958, 1.56, 19.398], [3.067, 5.076, 21.544], [3.117, 6.828, 23.499], [3.114, 3.331, 23.506], [9.733, 6.822, 22.031], [1.422, 9.816, 16.266], [8.808, 7.428, 11.384], [6.607, 8.588, 17.82], [9.729, 10.325, 22.035], [7.065, 1.568, 23.135], [9.508, 10.321, 19.73], [5.923, 6.822, 23.554], [4.484, 6.825, 22.026], [3.719, 8.192, 17.554], [0.345, 5.073, 21.746], [1.715, 6.752, 19.793], [9.317, 5.035, 17.769], [1.821, 5.076, 23.133], [4.479, 10.326, 22.033], [5.918, 10.321, 23.561], [3.066, 1.582, 21.551], [3.369, 6.614, 15.276], [6.627, 1.958, 13.662], [1.182, 6.955, 16.406], [3.32, 3.641, 15.085], [8.703, 10.199, 16.49], [7.652, 5.356, 15.672], [1.346, 1.249, 18.131], [4.27, 3.379, 19.83], [1.907, 0.666, 13.897], [3.425, 9.044, 14.495], [8.042, 0.968, 12.762], [3.834, 2.152, 17.632], [6.757, 9.427, 14.922], [2.528, 8.262, 16.056], [7.062, 1.078, 15.708], [5.282, 7.441, 13.936], [2.382, 1.574, 15.815], [6.623, 1.678, 17.758], [4.957, 2.973, 14.273], [7.777, 8.519, 16.232], [4.571, 1.368, 15.108], [6.198, 3.519, 15.725], [6.191, 6.935, 15.994], [9.355, 1.734, 17.86]]}, "notes_on_the_results": {"known_limit": "Where our DFT code holds a lanthanide's 4f shell in the core, it uses pslibrary's PAW files with an added f projector. That projector was set by agreement with VASP, so a repeat in VASP isn't wholly independent. "}, "run_times": ["melt and quench of 2 cells with the learned potential PET-MAD, 64 runs (168 atoms): 2,017 to 6,355 s each on 4 vCPUs (AMD EPYC, Intel Xeon).", "r²SCAN relaxation in our DFT code, 128 runs (168 atoms): 111 to 1,017 s each on 16 vCPUs (AMD EPYC, Intel Xeon).", "HSE06 single point in our DFT code, 4 runs (168 atoms): 610 to 1,222 s each on 16 vCPUs (AMD EPYC, Intel Xeon)."]}